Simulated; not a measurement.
{"formula": "SrAu2Ga2Sn", "space_group": "P-3m1", "property": "relaxed structure and formation energy", "method": {"name": "r²SCAN", "program": "our DFT code", "known_error": "On alloys and other crystals with few anions or none in our tests, it missed measured formation enthalpies by 0.05 eV per atom and volumes by 1.5% on average. Its competing phases and elements may have used any of our builds. Put on one zero, their energies agreed within 0.13 meV per atom in nine of ten, but about one magnetic run in fifty ended in another state."}, "notes": ["A learned potential took the relaxation's first steps, and DFT finished it. No distortion of lower symmetry was looked for, except any that an order of spins or orbitals brings, so the crystal may be unstable against one.", "The values with spin–orbit coupling rest on a further run, with no atom moved. All the others leave it out. In our tests on six compounds, our DFT code and VASP differed by 0.01 eV per atom on average in the coupling's effect on the formation energy.", "The hull is built from a list of measured and predicted phases of these elements, in the same method. Most of those were relaxed by a learned potential and then loosely by DFT, which in a few left the potential's cell as it was.", "In our tests the cohesive energies of 22 transition metals missed by 0.4 eV per atom on average, and a compound carries its elements' errors in proportion.", "The states at the Fermi level are averaged over about 0.1 eV.", "The formation energy is relative to fcc Sr (ferromagnetic in r²SCAN, unlike the real metal; the moments lower that metal by about 8 meV per Sr atom), fcc Au, α-Ga and grey Sn.", "Our list of phases has no other structure of this formula, so none was compared.", "r²SCAN puts grey tin, the reference for Sn, about 0.1 eV per atom too far below white tin, the metal (against the real difference in Mehl et al., arXiv:2010.07168). So a metal's formation energy can be about 0.1 eV too high for each Sn atom, as our fit to measured intermetallics also finds, with a wide scatter. That changes its energy above the hull only where elemental Sn is a competing phase."], "structure": {"cell": {"a": 4.5, "c": 7.745}, "sites": [["Sr", "1a", 0, 0, 0], ["Au", "2d", "1/3", "2/3", 0.2911], ["Ga", "2d", "1/3", "2/3", 0.7346], ["Sn", "1b", 0, 0, 0.5]], "relaxed_in": "r²SCAN", "before_relaxation": {"source": "a calculated one from the Alexandria database", "space_group": "P-3m1", "cell": {"a": 4.604, "c": 7.606}, "sites": [["Sr", "1a", 0, 0, 0], ["Au", "2d", "1/3", "2/3", 0.2853], ["Ga", "2d", "1/3", "2/3", 0.7256], ["Sn", "1b", 0, 0, 0.5]]}}, "values": {"formation_energy_eV_per_atom": -0.424, "energy_above_hull_meV_per_atom": 112, "cohesive_energy_eV_per_atom": 3.35, "band_gap_eV": 0.0, "states_at_fermi_level_per_eV_per_atom": 0.37, "unenhanced_sommerfeld_coefficient_mJ_per_K2_per_mol_of_atoms": 0.87, "density_g_per_cm3": 9.04, "volume_Å3_per_atom": 22.64, "magnetic_order": "none", "formation_energy_with_spin_orbit_eV_per_atom": -0.434, "band_gap_with_spin_orbit_eV": 0.0, "states_at_fermi_level_with_spin_orbit_per_eV_per_atom": 0.37, "dimensions_of_bonding": 3, "is_polar": false, "nearest_neighbours_Å": {"Au–Ga": 2.61, "Au–Sn": 3.06, "Sr–Ga": 3.31}, "neighbours": {"Sr": "6 Ga at 3.31 Å and 6 Au at 3.44 Å", "Au": "3 Ga at 2.61 Å, 3 Sn at 3.06 Å and 3 Sr at 3.44 Å [1 more Ga at 3.44 Å]", "Ga": "3 Au at 2.61 Å, 3 Sn at 3.17 Å and 3 Sr at 3.31 Å", "Sn": "6 Au at 3.06 Å and 6 Ga at 3.17 Å"}, "shortest_distances_of_other_pairs_Å": {"Sr–Sn": 3.87}, "lowest_mixture_of_other_formulas": [{"formula": "SrAu2GaSn", "space_group": "P4/nmm", "share_of_atoms": 0.625, "formation_energy_eV_per_atom": -0.614, "structure_is_from": "OQMD"}, {"formula": "SrAuGa3", "space_group": "Cmcm", "share_of_atoms": 0.208, "formation_energy_eV_per_atom": -0.593, "structure_is_by_analogy": true}, {"formula": "AuGa2", "space_group": "Fm-3m", "share_of_atoms": 0.125, "formation_energy_eV_per_atom": -0.225, "structure_is_from": "the Materials Project"}, {"formula": "Sn", "share_of_atoms": 0.042}], "energy_above_that_mixture_meV_per_atom": 112}, "notes_on_the_results": {"notes": ["No lower state came from starting with parallel spins."]}, "run_times": {"relaxation_and_ground_state": ["The learned potential PET-MAD, first guess at the structure, which DFT may not use (6 atoms): 10 s on 4 vCPUs (Intel Xeon).", "Our DFT code, r²SCAN single point, 5 runs (6 atoms): from 5 s (288 k-points, light settings) to 10 s (847 k-points) on 4 vCPUs, summing to 38 s.", "Our DFT code, r²SCAN relaxation (6 atoms, 320 k-points, 7 steps): 26 s on 4 vCPUs (Intel Xeon).", "Our DFT code, r²SCAN relaxation (6 atoms, 847 k-points, 5 steps): 12 s on 16 vCPUs (AMD EPYC).", "Our DFT code, r²SCAN single point with band energies (6 atoms, 375 k-points, bands at 202 k-points): 17 s on 4 vCPUs (AMD EPYC).", "Our DFT code, r²SCAN single point with density of states (6 atoms, 196 k-points, 1,568-point k-mesh for the density of states): 12 s on 4 vCPUs (AMD EPYC).", "Our DFT code, r²SCAN+SOC single point with density of states (6 atoms, 196 k-points, 1,568-point k-mesh for the density of states): 12 s on 16 vCPUs (AMD EPYC).", "Together these used 13 vCPU-minutes."]}}